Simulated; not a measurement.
{"formula": "BaIF", "space_group": "P4/nmm", "property": "band gap", "method": {"name": "HSE06, without phonons or spin–orbit coupling, but for the values that name the coupling", "program": "dft", "known_error": "In our tests on ten ionic halides to which it gave 4 to 6 eV, HSE06 was 1.1 to 2.6 eV narrower than the measured band gap."}, "notes": ["The change that spin–orbit coupling makes to the gap is from HSE06 made self-consistent with it."], "values": {"band_gap_eV": 4.98, "gap_type": "direct", "valence_top_at": "Γ", "conduction_bottom_at": "Γ", "least_direct_gap_eV": 4.98, "band_gap_with_spin_orbit_eV": 4.61, "least_direct_gap_with_spin_orbit_eV": 4.61}, "structure": {"origin_choice": 2, "cell": {"a": 4.656, "c": 7.885}, "sites": [["Ba", "2c", 0.25, 0.25, 0.1692], ["I", "2c", 0.25, 0.25, 0.6528], ["F", "2a", 0.75, 0.25, 0]], "relaxed_in": "r²SCAN+rVV10", "starting_structure": "a measured one from the Crystallography Open Database"}, "ground_state": {"method": "r²SCAN+rVV10", "program": "dft", "energy_above_hull_meV_per_atom": 0, "band_gap_eV": 4.4, "band_gap_with_spin_orbit_eV": 4.06, "magnetic_order": "none"}, "run_times": {"this_property": ["HSE06 single point (6 atoms, 32 k-points): 9 s on 16 vCPUs (AMD EPYC).", "HSE06+SOC single point (6 atoms, 32 k-points): 30 s on 16 vCPUs (AMD EPYC).", "Together these used 10 vCPU-minutes."]}}